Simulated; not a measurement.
{"formula": "Rb2PtAs2", "space_group": "Cmcm", "property": "Bader charges", "method": {"name": "r²SCAN+rVV10, with Bader's analysis of the density", "program": "our DFT code", "known_error": "In our tests on over 100 crystals, our DFT code's and VASP's mean charges of an element differed by 0.01 e in the median, and by about 0.3 e at most, in perchlorates, where our DFT code's match a calculation with all the electrons."}, "notes": ["A Bader charge is not an oxidation state: in a salt it's usually smaller, and in an alloy it also counts how the atoms share the space.", "Our own script averages the atoms' charges, and gives any maximum of the density on a bond between two like atoms of a non-metal or metalloid to those atoms.", "The values leave out spin–orbit coupling."], "caution": "The crystal's structure or ground state is in some doubt; see the notes after the results.", "structure": {"cell": {"a": 6.592, "b": 14.595, "c": 6.214}, "sites": [["Rb", "4c", 0, 0.2048, 0.25], ["Rb", "4c", 0, 0.5848, 0.25], ["Pt", "4a", 0, 0, 0], ["As", "8g", 0.1837, 0.8937, 0.25]], "relaxed_in": "r²SCAN+rVV10", "starting_structure": "a calculated one from the Materials Project"}, "values": {"mean_charges_e": {"Rb": 0.76, "Pt": -0.55, "As": -0.49}, "mean_basin_volumes_Å3": {"Rb": 28.9, "Pt": 24.9, "As": 33.4}}, "ground_state": {"method": "r²SCAN+rVV10", "program": "our DFT code", "energy_above_hull_meV_per_atom": 0, "magnetic_order": "none"}, "notes_on_the_results": {"notes": ["The remaining notes are on the crystal's structure and ground state.", "An estimate puts this formula's other structure higher. It rests on a stored DFT result in our DFT code's r²SCAN, shifted by a fit to the scale of our DFT code's r²SCAN+rVV10. Only the shift depends on a structure that a learned potential relaxed.", "At its size, the gap in r²SCAN+rVV10 is typically 20 to 40% too narrow, by our tests, and can be under half the real one."]}, "run_times": {"this_property": ["Our DFT code, r²SCAN+rVV10 single point with Bader charges (10 atoms, 128 k-points): 27 s on 4 vCPUs (AMD EPYC)."]}}